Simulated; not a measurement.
{"fragment": "CH3", "formula": "CH3", "covered_by": "Cl*, 8 in the cell, or 7.8 a nm²", "face": "Ir(111)", "about": "Part of a network of reactions for the thermal atomic layer deposition of Ir on itself. The slab was cut from the crystal at rev-vdW-DF2's lattice (a = 3.859 Å), and is 11.1 Å thick, with its lowest 67% of atoms held. In rev-vdW-DF2's tests of this slab with Cl, CO and an adatom, a finer k-mesh than the energies' moved an energy of adsorption by up to 0.02 eV (1.0%), a wider cell (where the site was the same) by 0.05 eV (2.3%), and more held layers by 0.06 eV (2.9%), where the percentages are of those energies' mean size.", "method": "Plane-wave PAW DFT in our DFT code. rev-vdW-DF2 made the structures and vibrations, from starts that learned potentials proposed, and r²SCAN+rVV10, optB88-vdW and RPBE are single points on those structures. optB88-vdW is close kin to rev-vdW-DF2, so their agreement shows little. RPBE has no dispersion, so it binds large fragments too weakly, to the slab and to each other. A star marks what is adsorbed. Energies are electronic, with no zero-point energy unless they say so. PET-MAD ran with D3 dispersion. The slab is Ir96, with its lowest 64 atoms held, in a cell of 1.03 nm² by 27.5 Å, with a dipole correction. Its k-mesh is 2×2 shifted for structures and 3×3 shifted for energies, which are extrapolated from a Gaussian smearing of 0.2 eV. Each energy had a search for lower electronic states. rev-vdW-DF2's also tested for a magnet, and the other methods have spin only where it found one. In a bond or a structure the slab's atoms are marked (s) and the layer's (l), and z is from the slab's highest atom under the layer alone. Atoms count as bonded within 1.22 times the sum of their covalent radii plus 0.1 Å, and hollows of different stacking aren't told apart. Wavenumbers are with the slab held still, so by the reduced mass the stretch of a bond to one of its atoms is too low, by up to about half where that atom is much the lighter. The layer is held still too, so the stretch of a heavy atom's bond to one of its light atoms can be several times too low. The layer's copies are spectators, and whatever the equation names is added to them. Every structure has that same count, which stay whole on the slab but are arranged anew, and its energy is taken against the layer alone, as its own search arranged it, which needn't be the lowest way. What is added can squeeze the spectators into the rest of a small cell, which can cost more than on a wide face at this coverage. Only a metal atom that is added, bare or in a complex, may bond to spectators, and not if one of its ligands is their like. Any other bond to one counts as another species, and so as another step. Whether such a layer would form, or last at a process's temperature, isn't tested here.", "the_layer_alone_in_rev-vdW-DF2": {"copies_by_their_bonds": {"Cl to 1 Ir": 4, "Cl to 3 Ir": 4}}, "known_errors": ["Against 9 binding energies of H, O and small molecules on Ru, Rh and Ir, derived from measurements, the mean absolute error was 0.33 eV (29% of the mean size) in rev-vdW-DF2, 0.49 (43%) in r²SCAN+rVV10, 0.33 (29%) in optB88-vdW and 0.29 (25%) in RPBE. In rev-vdW-DF2, all of them were too strong. RPBE's error is mostly that of NH₃ and two alkanes, which it binds too weakly or not at all. In rev-vdW-DF2, 7 differences between them of over 0.2 eV (0.61 on average) were 25% off, and 100% had the right sign. So rev-vdW-DF2 missed our pass mark (0.2 eV and 25%, with differences under 50% off and 85% right in sign). Trends between faces are barely tested. No measured case had a halogen, a precursor or a large ligand, or was on Mo or a compound.", "That check is of clean faces. Among spectators only two values were checked, water's binding among O on Ru and CO's barrier to burning among O on Rh (with 0.44 of a layer, against the measured 0.5), and the mean absolute error was 0.18 eV (20% of the mean size) in rev-vdW-DF2, 0.33 (37%) in r²SCAN+rVV10, 0.18 (21%) in optB88-vdW and 0.27 (30%) in RPBE. These are too few for a pass.", "A lower arrangement may exist. A fragment that is no step's reactant has seldom had such a start.", "Of 161 random states and tops on covered faces, a search twice as long from another seed found one lower by over 0.1 eV for 29 (18%), by 1.12 eV at most, and only a higher one for 25. It found one for 1 of the 2 that had none.", "In 14 random cases with no spin in the narrower cells, VASP's r²SCAN+rVV10 gave the saddles' heights over their two ends within 0.008 eV of this program's on average (1.0% of their mean size), and 0.04 eV at worst."], "search": "The learned potential PET-MAD relaxed 72 starts, and then 32 changes to the lowest. Some were set aside, as it bonded to a spectator (23 starts). Another learned potential relaxed the lowest again. DFT relaxed 4 of the proposed structures.", "reaction": "CH3(g) → CH3*", "its_energy_eV": {"covered": {"rev-vdW-DF2": -1.74, "r²SCAN+rVV10": -1.65, "optB88-vdW": -1.75, "RPBE": -0.91, "range": "0.84 eV, 56% of their mean size (0.10 eV without RPBE)", "signs": "agree"}, "clean": {"rev-vdW-DF2": -2.22, "r²SCAN+rVV10": -2.16, "optB88-vdW": -2.19, "RPBE": -1.69}}, "rise_from_the_clean_face_eV": {"rev-vdW-DF2": 0.48, "r²SCAN+rVV10": 0.51, "optB88-vdW": 0.45, "RPBE": 0.78, "range": "0.33 eV, 59% of their mean size (0.06 eV without RPBE)", "signs": "agree"}, "in_rev-vdW-DF2": {"bonded": "C to 1 Ir", "bonded_on_the_clean_face": "C to 1 Ir", "bonds_to_the_slab_Å": {"C1–Ir(s)": [2.12]}, "own_bonds_Å": {"C1–H2": 1.1, "C1–H3": 1.1, "C1–H4": 1.1}, "bader_charge_e": -0.05, "bader_charges_e": {"C1": -0.16, "H2": 0.02, "H3": 0.02, "H4": 0.07}, "work_function_eV": {"the_layer_alone": 6.01, "with_it": 5.88}, "wavenumbers_cm-1": "175 212 217 469 746 771 1180 1367 1377 2958 3057 3060", "to_the_nearest_spectators_Å": ["H4–Cl(l) 2.51", "H2–Cl(l) 2.89", "H3–Cl(l) 2.91"], "structure_Å": "C1 0.00 0.00 2.16; H2 -0.54 -0.90 2.48; H3 -0.54 0.90 2.48; H4 1.02 0.00 2.57; Ir(s) 0.25 0.00 0.05; Cl(l) 3.51 -0.01 2.28; Cl(l) -1.88 -3.41 1.98; Cl(l) -1.83 3.46 1.99"}, "run_times": ["a search for a fragment's layers with the learned potential PET-MAD (112 atoms): 2,053 s on 16 vCPUs (AMD EPYC).", "anneals by molecular dynamics, and relaxations with a learned potential, and not DFT (104 atoms): 101 s on one shared H100.", "relaxations with a learned potential, and not DFT, 2 runs (104 to 108 atoms): 1 s each on one shared H100.", "rev-vdW-DF2 relaxation of a slab in our DFT code, 9 runs (104 to 108 atoms): 65 to 241 s each on 16 vCPUs (AMD EPYC, Intel Xeon).", "rev-vdW-DF2 single point on a slab in our DFT code, with a search for lower electronic states, 3 runs (104 to 108 atoms): 75 to 587 s each on 16 vCPUs (AMD EPYC).", "a search for a fragment's poses with the learned potential PET-MAD (100 atoms): 99 s on 16 vCPUs (AMD EPYC).", "a search for a fragment's poses among spectators with the learned potential PET-MAD (108 atoms): 404 s on 16 vCPUs (AMD EPYC).", "r²SCAN+rVV10 single point on a slab in our DFT code, with a search for lower electronic states, 2 runs (104 to 108 atoms): 242 to 293 s each on 16 vCPUs (AMD EPYC).", "optB88-vdW single point on a slab in our DFT code, with a search for lower electronic states, 2 runs (104 to 108 atoms): 56 to 98 s each on 16 vCPUs (AMD EPYC).", "RPBE single point on a slab in our DFT code, with a search for lower electronic states, 2 runs (104 to 108 atoms): 60 to 96 s each on 16 vCPUs (AMD EPYC, Intel Xeon).", "rev-vdW-DF2 force constants of an adsorbate by finite differences in our DFT code (108 atoms): 551 s on 16 vCPUs (AMD EPYC)."]}